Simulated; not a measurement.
{"formula": "Am4ZrO10", "space_group": "R-3m", "property": "band gap", "method": {"name": "HSE06, without phonons or spin–orbit coupling", "program": "our DFT code", "known_error": "We have no test on such magnets, and in our tests on four magnetic dioxides of actinides HSE06 missed the measured gap by 0.3 eV on average."}, "notes": ["The least direct gap is taken within one spin.", "With americium this gap may depend on the code: in our one test, of its diiodide, VASP's was 0.4 eV narrower than our DFT code's.", "HSE06 with spin–orbit coupling isn't set up here for magnets.", "Spin–orbit coupling, which is left out, splits a partly filled f shell, and may change this gap markedly.", "Coordinates of k are in the reciprocal axes of the conventional cell.", "The remaining notes are on the crystal's structure and ground state.", "Nearly all the compounds of Am from which the hull is built are copies of like elements' compounds, so a missing competing phase is likelier than usual.", "A partly filled 5f shell has several states in r²SCAN, and a calculation can end in one that is up to 0.1 eV per atom above the lowest, with another gap and another ranking of the magnetic orders. In our tests against measurement, r²SCAN bound trivalent americium too weakly, by about 0.8 eV for each Am atom, and tetravalent by 0.4. So it can make americium divalent where it really isn't.", "r²SCAN can give a metal moments that are too large, or that the real one lacks, and can choose the wrong order."], "caution": "Some of these results are doubtful; see the notes after them.", "values": {"band_gap_eV": 0.83, "gap_type": "indirect", "valence_top_at": "Γ", "conduction_bottom_at": "zone-boundary point k = (0, 0.5, 1)", "least_direct_gap_eV": 1.38, "least_direct_gap_at": "zone-boundary point k = (0, 0.5, 1)", "band_gap_with_spin_orbit_eV": null}, "structure": {"cell": {"a": 3.761, "c": 46.212}, "sites": [["Am", "6c", 0, 0, 0.2007], ["Am", "6c", 0, 0, 0.3977], ["Zr", "3a", 0, 0, 0], ["O", "6c", 0, 0, 0.0469], ["O", "6c", 0, 0, 0.1498], ["O", "6c", 0, 0, 0.2516], ["O", "6c", 0, 0, 0.3475], ["O", "6c", 0, 0, 0.4489]], "relaxed_in": "r²SCAN", "starting_structure": "a guess, made by putting other elements into another crystal's structure, with its cell estimated from like compounds, by learned potentials and a fit to DFT's volumes"}, "ground_state": {"method": "r²SCAN", "program": "our DFT code", "energy_above_hull_meV_per_atom": 32, "band_gap_eV": 0.0, "band_gap_with_spin_orbit_eV": 0.0, "magnetic_order": "ferromagnetic", "kind_of_order_is_decided_in_this_method": false}, "notes_on_the_results": {"notes": ["Both edges belong to the majority spin.", "HSE06's state is the lower of two that were found with the d or f orbitals filled differently, by 82 meV per atom.", "The structure was relaxed as a metal's, since r²SCAN leaves it no gap.", "The remaining notes are on the crystal's structure and ground state.", "The ground state's moments on americium are the spins alone, without the orbital moments that spin–orbit coupling brings. The real moments on americium, and their order, may be quite different, or they may vanish.", "The magnetic order is undecided, since the lowest states are too close to rank with confidence.", "r²SCAN puts the filled 5f levels of americium too high and the empty ones too low, which can close a gap, and then makes its magnetic order unreliable. Such salts are usually insulators, so the real crystal may well have a gap.", "Spin–orbit coupling takes the ground state's density of states at the Fermi level from 0.59 to 0.73 per eV per atom."]}, "run_times": {"this_property": ["Our DFT code, HSE06 single point with band energies, 4 runs (15 atoms, 100 k-points, bands at 7 k-points, spin-polarised): 16 min to 2.8 h each on 16 vCPUs, summing to 5.6 h.", "Our DFT code, PBEsol+U single point, 3 runs (15 atoms, 16 k-points, spin-polarised): 6 to 24 s each on 4 vCPUs, summing to 45 s.", "Our DFT code, PBEsol+U search for the lowest filling of the orbitals (15 atoms, 16 k-points, spin-polarised, light settings): 4.9 min on 4 vCPUs (Intel Xeon).", "Together these used 90 vCPU-hours."]}}